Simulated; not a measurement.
{"formula": "CoNi2Zn", "space_group": "Pmmm", "property": "optical response and colour of a metal", "method": {"name": "r²SCAN", "program": "dft", "known_error": "In our tests on 21 metals, its reflectance near 633 nm missed the measured one by 4 percentage points in the median, but by 19 to 28 in copper, TiN and AuAl₂, and in an earlier test by 38 in VN."}, "notes": ["The spectrum is that of independent particles, without local fields or spin–orbit coupling. The free electrons' damping isn't calculated, but taken as 0.1 eV. The transitions between bands are smeared by 0.1 eV, and their lifetimes, which would smooth peaks and dips, are left out.", "A reflectance is a flat surface's at normal incidence, and the colour is that of its mirror reflection in daylight. They and ε are means over polarisations. The film is free-standing and has that mean ε, and the sunlight is AM1.5G. The sphere is far smaller than the wavelength, and a value for a range is a mean over photon energy.", "These are the figures of the magnetic order that is given, and can change much with that order. The plasma energy and colour can be far off if the moments are false.", "The lowest plasmon is taken as the first energy at which ε₁ rises through zero with an ε₂ under 2, or under 5 if that zero is sharp. The strongest peak of energy loss can lie far higher. Over 8 eV ε₁ often grazes zero, so the plasmon can be many eV wide, and another zero could have counted. Its energy hasn't been tested against measurement.", "The remaining notes are on the crystal's structure and ground state.", "r²SCAN puts the magnetic metals Cr, Fe and Co too low in energy beside many of their compounds, so one that has been made can seem unstable, most of all where that element is among its competing phases.", "r²SCAN can give a metal moments that are too large, or that the real one lacks, and can choose the wrong order."], "caution": "The crystal's structure or ground state is in some doubt; see the notes after the results.", "values": {"unscreened_plasma_energy_of_free_electrons_eV": 6.06, "least_unscreened_plasma_energy_over_polarisations_eV": 5.46, "polarisation_of_plasmon_and_onset": "along b", "lowest_plasmon_eV": 11.9, "interband_onset_eV": null, "reflectance_percent": {"450 nm": 59, "550 nm": 62, "633 nm": 68, "650 nm": 69}, "permittivity_at_633_nm": {"ε1": -13, "ε2": 19}, "interband_ε2": {"0.5 eV": 44, "0.75 eV": 42, "1 eV": 45, "1.25 eV": 36, "1.5 eV": 28, "2 eV": 18, "3 eV": 11, "5 eV": 7.2}, "plasmonic_quality_−ε1/ε2_at_633_nm": 0.66, "colour_CIELAB": {"L*": 83, "a*": 4, "b*": 3, "C*": 5}, "sunlight_absorbed_by_an_opaque_piece_percent": 31, "daylight_through_a_10_nm_film_percent": 25, "width_of_hyperbolic_range_eV": 0.0, "absorption_of_a_small_sphere_in_water_um2_per_um3": {"400 to 700 nm": 17, "700 to 1350 nm": 3.8}, "mean_interband_ε2_from_800_to_2500_nm": 39}, "structure": {"cell": {"a": 2.54, "b": 3.458, "c": 5.094}, "sites": [["Co", "1a", 0, 0, 0], ["Ni", "2t", 0.5, 0.5, 0.2407], ["Zn", "1c", 0, 0, 0.5]], "relaxed_in": "r²SCAN", "starting_structure": "a calculated one from the Alexandria database"}, "ground_state": {"method": "r²SCAN", "program": "dft", "energy_above_hull_meV_per_atom": 72, "magnetic_order": "ferromagnetic", "kind_of_order_is_decided_in_this_method": false}, "notes_on_the_results": {"notes": ["The free electrons' plasma energy is 6.06 eV (6.0 along a, 6.6 along b and 5.5 along c). The plasmon is given for light polarised along b, where the crystal conducts best. That polarisation's ε₁ first rises through zero at 4.72 eV, but with an ε₂ of 6.1 that is too damped to count as a plasmon. The lowest zero that is sharp, or has little loss, is the plasmon at 11.90 eV.", "For light polarised along b, the ε₂ of the transitions between bands is already over 1 at 0.3 eV, the lowest energy that is looked at, so no onset is given. A clear window, in which it stays under 1 just above the plasmon, is looked for only where the plasmon lies under 5 eV.", "At 633 nm, depending on the polarisation, it reflects 67% along a, 72% along b and 66% along c, a contrast of 6 points.", "The absorption of a small sphere of it in water has no strong, clear peak between 0.5 and 5 eV, but rises to 65 μm² per μm³ by 5 eV. The sphere's plasmon needs ε₁ near −3.5 and a small ε₂.", "From 4.73 eV to 5.34 eV, ε₁ is negative for one polarisation and positive for another. But to count as hyperbolic it has to be larger in size than ε₂ in both, and no such range is 0.05 eV wide. Within that stretch it comes nearest at 5.20 eV, where ε is −1.2 + 7.6i along a, 0.76 + 7.4i along b and −1.5 + 5.8i along c.", "The remaining notes are on the crystal's structure and ground state.", "The magnetic order is undecided, since the lowest states are too close to rank with confidence."]}, "run_times": {"this_property": ["r²SCAN single point with independent-particle optics (4 atoms, 4,760 k-points, 2,380-point k-mesh for the optics, 67 bands, k·p interpolation between the k-points, spin-polarised): 1.8 min on 16 vCPUs (Intel Xeon)."]}}